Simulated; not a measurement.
{"property": "adsorption energy", "adsorbate": "ZrCl4", "adsorbate_name": "zirconium tetrachloride", "adsorbate_formula": "Cl4Zr", "surface": "bare θ-TaN(0001), ending in Ta", "series": ["Adsorption of the compounds MCl4 on bare θ-TaN(0001), ending in Ta, changing the central atom M", "Adsorption of ZrCl4 on the bare close-packed faces of TiN, TaN and WC, changing the compound"], "definition": "The energy of the slab with one adsorbate, less those of the relaxed clean slab and the free adsorbate, so that a negative one means binding. It has no zero-point, thermal or spin–orbit term.", "method": "Plane-wave PAW DFT, with a dipole correction and Gaussian smearing of 0.2 eV, extrapolated to none. r²SCAN+rVV10 relaxed the slabs at a cutoff of 570 eV with a shifted 2×2 mesh, and their energies are single points with a shifted 3×3 mesh. rev-vdW-DF2 and vdW-DF2 each relaxed the lowest structure and its references again, with no search of its own (so a looser form may be lower in it) and with the slab scaled to its own lattice, at 510 eV (570 for vdW-DF2). The free adsorbate is in a box, at Γ with 0.01 eV of smearing. The DFT code's cutoffs are the middle of a smooth edge, and its single points have its search for lower electronic states. The slab's runs have no spin.", "slab": "The slab was cut from the bulk crystal, with 7 atomic layers, and Ta outermost on both sides. The lowest 3 are held at the bulk's places. Its cell has 48 Ta and 36 N, and one adsorbate on one side, which is 1.12 per nm².", "search": "The learned potential PET-MAD with D3 and another learned potential proposed poses from 208 starts and 48 further moves. DFT took a few steps in 12 trials, and went on to relax 4. The search was for the whole molecule, and didn't look for its reactions, whose products may lie much lower. Starts were put in contact, so a barrier may lie between the gas and a structure here.", "known_errors": "Against 5 measured energies of small molecules on RuO₂, IrO₂ and TiN, r²SCAN+rVV10 failed our check. It missed them by 0.47 eV on average (41% of their mean), mostly binding too strongly. The other methods' errors in the energies were 31% in rev-vdW-DF2, 17% in vdW-DF2 and 36% in RPBE. None of those adsorbates had Cl or Zr. Against the RPA on its own structures, on Cu, Ru, Mo and TiN, r²SCAN+rVV10 bound molecules more strongly by 0.42 eV on average (44%, in 38 cases), and atoms and radicals by 0.45 eV (12%, in 17). rev-vdW-DF2 did so by 21% and 13%. In 70 random cases, two searches that were at least as thorough as this one differed by over 0.05 eV in five (by up to 1.2 eV, or about 50%), and in a sixth only one of them found a minimum with the molecule whole. So a lower structure is missed in a few per cent or more. In 25 cases, 1.3 to 2 times the area moved the energy by 0.02 eV on average (1%), and 0.19 at most. On ten metallic faces two more held layers moved CO's and O's energies by 0.06 eV on average (2%), and by 0.13 at most.", "notes": ["θ-TaN has the structure of WC, and isn't the usual hexagonal phase, ε. Barrier films are mostly cubic or amorphous.", "The energies here count from a higher, metastable form."], "doubts": ["Some of these results are doubtful; see the notes after them."], "adsorption_energy_eV": {"r²SCAN+rVV10": -4.14, "rev-vdW-DF2": -3.56, "vdW-DF2": null}, "why_null": {"vdW-DF2": "It didn't keep this form in that functional. It is split into Cl3Zr (bonded to the surface's Ta) and Cl (bonded to the surface's Ta). Within the adsorbate 1 Zr–Cl bond opened."}, "agreement": "The 2 functionals agree on the sign. They span 0.58 eV, or 14% of r²SCAN+rVV10's value.", "lower_product_from_another_start": {"about": "So in r²SCAN+rVV10 the whole adsorbate is at best metastable. The barrier to this wasn't calculated and may be high, and other products may lie lower.", "binding": "It is split into Cl2Zr (bonded to the surface's Ta) and 2 × Cl (bonded to the surface's Ta). Within the adsorbate 2 Zr–Cl bonds opened.", "energy_from_the_same_zero_eV": {"r²SCAN+rVV10": -4.7, "rev-vdW-DF2": -4.21, "vdW-DF2": -2.74}}, "in_r²SCAN+rVV10": {"geometry": {"about": "A bond here is a distance within 0.4 Å of the sum of two covalent radii, or 0.3 Å with H.", "binding": "Its Zr is bonded to 2 Ta of the surface; 3 of its Cl are each bonded to 3 Ta of the surface.", "bonds_to_the_surface": {"adsorbate Zr (which had bonds to 4 Cl) to surface Ta (which had 3 N among its neighbours)": {"ang": [2.73, 3.06], "bond_index_ICOBI": [0.87, 0.34]}, "adsorbate Cl (which had bonds to 1 Zr) to surface Ta (which had 3 N among its neighbours)": {"ang": [2.52, 2.54, 2.57, 2.59, 2.61, 2.65, 2.65, 2.66, 2.67], "bond_index_ICOBI": [0.4, 0.39, 0.34, 0.33, 0.32, 0.27, 0.29, 0.26, 0.28]}}, "height_of_its_lowest_Cl_over_the_outermost_Ta_ang": 1.85, "its_most_changed_bonds_free_and_adsorbed_ang": {"Zr–Cl": [[2.323, 2.853], [2.323, 2.586], [2.323, 2.542], [2.324, 2.396]]}, "largest_move_in_the_slab_but_for_H_ang": {"Ta": 0.09}, "shortest_distance_to_its_periodic_images_ang": 4.95}, "parts_of_the_energy_eV": {"straining_the_slab": 0.22, "straining_the_adsorbate": 2.98, "between_its_periodic_images_without_the_slab": -0.01, "joining_the_two_in_those_shapes": -7.33}, "rVV10's_term_within_the_whole_eV": -0.83, "bader_charges_e": {"net_on_the_adsorbate's_atoms": -1.44, "at_its_closest_bonds_before_and_after": {"adsorbate Zr (which had bonds to 4 Cl)": [2.35, 1.54], "adsorbate Cl (which had bonds to 1 Zr)": [-0.59, -0.75], "surface Ta (which had 3 N among its neighbours)": [0.79, 0.74]}}, "dipole_of_the_free_adsorbate_debye": 0.01, "work_function_clean_and_covered_eV": [5.23, 4.7], "d_band_centre_of_the_clean_site_from_the_fermi_level_eV": {"Ta": 1.42}, "vibrations": {"about": "Harmonic and unscaled. The slab is fixed but for atoms bonded to the adsorbate (unless 6.5 or more times as heavy as their partner), so some modes are partly the slab's. The zero-point change is with all of it fixed. The adsorbed list has only modes with over 12% of their kinetic energy on the adsorbate. Modes against the surface are rough, and those under 100 cm⁻¹ aren't listed.", "free_per_cm": [425, 423, 422, 373, 105, 104, 104], "adsorbed_per_cm": [363, 277, 264, 242, 235, 227, 223, 217, 213, 190, 187, 186, 166, 164, 162, 156, 154, 149, 144, 139, 135, 129, 125, 117, 113, 109], "change_of_zero_point_energy_on_adsorption_eV": 0.03}, "other_relaxed_structures": [{"binding": "Its Zr is bonded to 2 Ta of the surface; 3 of its Cl are each bonded to 3 Ta of the surface.", "closest_bonds": ["adsorbate Zr (which had bonds to 4 Cl) to surface Ta (which had 3 N among its neighbours), 2.73 Å", "adsorbate Zr (which had bonds to 4 Cl) to surface Ta (which had 3 N among its neighbours), 3.11 Å"], "energy_from_the_same_zero_eV": -4.0}, {"binding": "Its Zr is bonded to 3 Ta of the surface; 2 of its Cl are each bonded to 3 Ta of the surface; 1 of its Cl is bonded to 1 Ta of the surface.", "closest_bonds": ["adsorbate Zr (which had bonds to 4 Cl) to surface Ta (which had 3 N among its neighbours), 2.84 Å", "adsorbate Zr (which had bonds to 4 Cl) to surface Ta (which had 3 N among its neighbours), 3.07 Å"], "energy_from_the_same_zero_eV": -3.95}], "structure": {"about": "In Å, from the slab's nearest atom, with z along the outward normal.", "cell_ang": [[10.15, 0.0, 0.0], [-5.075, 8.79, 0.0], [0.0, 0.0, 30.0]], "adsorbate": ["Zr 3.57 2.08 2.44", "Cl 0.84 1.49 1.85", "Cl 6.04 1.47 1.99", "Cl 4.30 4.48 2.05", "Cl 3.18 0.52 4.22"], "nearest_atoms_of_the_slab": ["Ta 0.00 0.00 0.00", "Ta 0.04 3.04 0.01", "Ta 2.58 1.52 -0.04", "Ta 7.69 1.55 -0.01", "Ta 5.08 0.05 0.03", "Ta 5.16 3.04 0.01", "Ta 2.58 4.49 0.03", "Ta 5.14 5.93 -0.01", "N 0.86 1.53 -1.46", "N 5.98 1.54 -1.44", "Ta 7.64 -1.38 -0.03", "Ta 2.58 -1.44 -0.01", "N 3.44 3.00 -1.45"]}}, "as_the_other_functionals_relaxed_it": {"rev-vdW-DF2": {"lattice_longer_by_percent": 0.3, "bond_from_its_Zr_to_Ta_ang": 2.74}}, "orbital_levels_from_the_vacuum_eV": {"about": "An empty level within 1.2 eV of the vacuum is left out.", "r²SCAN+rVV10": {"free_adsorbate": {"highest_filled": -8.67, "lowest_empty": -3.37}}}, "notes_on_the_results": {"doubts": ["It counts as whole, but has 1 Zr–Cl bond stretched by over 18%, and so has gone part of the way to a reaction."]}, "runs_below": "They are those on the slab with its adsorbate, and any that ran out of memory. The references' had like inputs, and are left out with their warnings. The first steps were stopped after six on purpose, which the DFT code can call a failure.", "run_times": ["relaxations with a learned potential, and not DFT (89 atoms): 26 s on one shared H100.", "search for poses with the learned potential PET-MAD-S 1.6.0 and D3 (89 atoms): 538 s on 16 vCPUs (Intel Xeon).", "r²SCAN+rVV10 first steps from several poses in the DFT code, 4 runs (89 atoms): 679 to 1,421 s each on 8 vCPUs (AMD EPYC, Intel Xeon).", "r²SCAN+rVV10 relaxation (89 atoms): 164 s on 8 vCPUs (AMD EPYC).", "r²SCAN+rVV10 forces at displaced structures, for vibrations, in the DFT code (89 atoms): 9,677 s on 8 vCPUs (Intel Xeon).", "run in the DFT code that needed more memory, 2 runs: 762 to 2,272 s each on 8 vCPUs (AMD EPYC, Intel Xeon).", "r²SCAN+rVV10 single point (89 atoms): 750 s on 16 vCPUs (Intel Xeon).", "r²SCAN+rVV10 single point, 3 runs (89 atoms): 796 to 1,915 s each on 8 vCPUs (AMD EPYC, Intel Xeon).", "rev-vdW-DF2 relaxation, 2 runs (89 atoms): 353 to 563 s each on 8 vCPUs (Intel Xeon).", "rev-vdW-DF2 single point, 2 runs (89 atoms): 263 to 579 s each on 8 vCPUs (Intel Xeon).", "vdW-DF2 relaxation, 2 runs (89 atoms): 522 to 1,089 s each on 8 vCPUs (Intel Xeon).", "vdW-DF2 single point, 2 runs (89 atoms): 233 to 452 s each on 8 vCPUs (Intel Xeon)."]}